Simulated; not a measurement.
{"formula": "AuRhSnS3", "space_group": "Cmcm", "property": "relaxed structure and formation energy", "method": {"name": "r²SCAN", "program": "dft", "known_error": "On compounds other than oxides and halides in our tests, it missed measured formation enthalpies by 0.06 eV per atom and volumes by 1.6% on average. Its competing phases and elements may have used any of our builds. Put on one zero, their energies agreed within 0.13 meV per atom in nine of ten, but about one magnetic run in fifty ended in another state."}, "notes": ["A learned potential took the relaxation's first steps, and DFT finished it. No distortion of lower symmetry was looked for, except any that an order of spins or orbitals brings, so the crystal may be unstable against one.", "The values with spin–orbit coupling rest on a further run, with no atom moved. All the others leave it out.", "The hull is built from a list of measured and predicted phases of these elements, in the same method. Most of those were relaxed by a learned potential and then loosely by DFT, which in a few left the potential's cell as it was.", "In our tests the cohesive energies of 22 transition metals missed by 0.4 eV per atom on average, and a compound carries its elements' errors in proportion.", "The states at the Fermi level are averaged over about 0.1 eV.", "A label such as S1 counts that element's sites, in the structure's order.", "The formation energy is relative to fcc Au, fcc Rh, grey Sn and orthorhombic S₈.", "Our list of phases has no other structure of this formula, so none was compared."], "structure": {"cell": {"a": 3.596, "b": 14.917, "c": 9.133}, "sites": [["Au", "4c", 0, 0.3077, 0.25], ["Rh", "4a", 0, 0, 0], ["Sn", "4c", 0, 0.6686, 0.25], ["S", "4c", 0, 0.0435, 0.25], ["S", "8f", 0, 0.3953, 0.0249]], "relaxed_in": "r²SCAN", "before_relaxation": {"source": "a calculated one from the Open Quantum Materials Database", "space_group": "Cmcm", "cell": {"a": 3.643, "b": 14.869, "c": 9.258}, "sites": [["Au", "4c", 0, 0.3146, 0.25], ["Rh", "4a", 0, 0, 0], ["Sn", "4c", 0, 0.6712, 0.25], ["S", "4c", 0, 0.0442, 0.25], ["S", "8f", 0, 0.3952, 0.0222]]}}, "values": {"formation_energy_eV_per_atom": -0.413, "energy_above_hull_meV_per_atom": 88, "cohesive_energy_eV_per_atom": 3.91, "band_gap_eV": 0.0, "states_at_fermi_level_per_eV_per_atom": 0.29, "unenhanced_sommerfeld_coefficient_mJ_per_K2_per_mol_of_atoms": 0.67, "density_g_per_cm3": 6.98, "volume_Å3_per_atom": 20.41, "magnetic_order": "none", "formation_energy_with_spin_orbit_eV_per_atom": -0.411, "band_gap_with_spin_orbit_eV": 0.0, "states_at_fermi_level_with_spin_orbit_per_eV_per_atom": 0.3, "dimensions_of_bonding": 3, "is_polar": false, "nearest_neighbours_Å": {"Rh–S": 2.37, "Au–S": 2.44, "Sn–S": 2.59}, "neighbours": {"Au": "2 S at 2.44 Å (115° apart) and 2 Sn at 2.75 Å", "Rh": "6 S (2 at 2.37 and 4 at 2.39 Å) [RhS₆ octahedron, angles 83 to 97°]", "Sn": "4 S (2 at 2.59 and 2 at 2.69 Å) and 2 Au at 2.75 Å [SnS₄, all to one side, with angles of 75, 88 and 138°]", "S1": "2 Rh at 2.37 Å and 2 Sn at 2.59 Å", "S2": "2 Rh at 2.39 Å, 1 Au at 2.44 Å and 1 Sn at 2.69 Å"}, "shortest_distances_of_other_pairs_Å": {"Au–Au": 3.6, "Rh–Rh": 3.6, "Sn–Sn": 3.6, "Rh–Sn": 3.84}, "lowest_mixture_of_other_formulas": [{"formula": "AuRhS2", "space_group": "R-3m", "share_of_atoms": 0.476, "formation_energy_eV_per_atom": -0.504, "structure_is_from": "OQMD"}, {"formula": "SnS2", "space_group": "P-3m1", "share_of_atoms": 0.286, "formation_energy_eV_per_atom": -0.492, "structure_is_from": "the Materials Project"}, {"formula": "Rh2Sn3S3", "space_group": "R-3", "share_of_atoms": 0.191, "formation_energy_eV_per_atom": -0.637, "structure_is_from": "Alexandria"}, {"formula": "Au", "share_of_atoms": 0.048}], "energy_above_that_mixture_meV_per_atom": 88}, "notes_on_the_results": {"notes": ["Through its 6 S, Rh shares edges with 2 Rh and 4 Sn, and corners with 2 Rh (Rh–S–Rh 148°). Through its 4 S, Sn shares edges with 4 Rh, and corners with 2 Sn (Sn–S–Sn 88°). That count leaves out Au.", "No lower state came from starting with parallel or opposed spins.", "It has no gap, as the valence and conduction bands overlap, by at least 0.51 eV.", "With spin–orbit coupling it has no gap, as the valence and conduction bands overlap by at least 0.50 eV. Without it there is none, as they overlap by at least 0.51 eV. The two overlaps come from different k-points, so a change in them needn't all be the coupling's."]}, "run_times": {"relaxation_and_ground_state": ["The learned potential PET-MAD, first guess at the structure, which DFT may not use (12 atoms): 12 s on 4 vCPUs (AMD EPYC).", "r²SCAN single point, 5 runs (12 atoms): from 11 s (144 k-points, light settings) to 22 s (144 k-points, spin-polarised, light settings) on 4 vCPUs (AMD EPYC), summing to 87 s.", "r²SCAN single point, 6 runs: from 9 s (12 atoms, 144 k-points, spin-polarised, light settings) to 22 s (24 atoms, 72 k-points, spin-polarised, light settings) on 16 vCPUs (AMD EPYC), summing to 95 s.", "r²SCAN relaxation (12 atoms, 160 k-points, 7 steps): 20 s on 16 vCPUs (Intel Xeon).", "r²SCAN single point with band energies, 2 runs (12 atoms, 270 k-points): 16 s (bands at 168 k-points) and 22 s (bands at 575 k-points) on 16 vCPUs (AMD EPYC).", "r²SCAN single point with band energies (12 atoms, 270 k-points, bands at 17 k-points): 29 s on 4 vCPUs (AMD EPYC).", "r²SCAN single point with density of states (12 atoms, 80 k-points, 640-point k-mesh for the density of states): 12 s on 16 vCPUs (AMD EPYC).", "r²SCAN+SOC single point with density of states (12 atoms, 80 k-points, 640-point k-mesh for the density of states): 33 s on 16 vCPUs (AMD EPYC).", "r²SCAN+SOC single point with band energies (12 atoms, 80 k-points, bands at 13 k-points): 12 s on 16 vCPUs (AMD EPYC).", "Together these used 65 vCPU-minutes."]}}